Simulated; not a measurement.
{"formula": "ZrNi4Ir", "space_group": "F-43m", "property": "Mössbauer parameters", "of": {"nucleus": "193Ir"}, "method": {"name": "r²SCAN", "program": "dft", "known_error": "In our tests its isomer shifts missed 7 measured ones by 0.12 mm/s on average, of a range of 2.5, but none was in an alloy."}, "notes": ["The parameters are for atoms at rest. They are calculated with harder PAW data than usual. Velocities are for the γ ray of 73 keV.", "The hyperfine field rests on the calculated magnetic order, leaves out its orbital and dipolar parts, which can be as large, and isn't given as a value. It has hardly been tested at this nucleus, and may be several times off.", "The isomer shift is against Ir metal, from the density at the nucleus by a straight line that is fitted to the measured shifts of 7 sites. So few sites make the known error itself unsure, and five of them are complex ions, which we calculated in salts of our own choice.", "The values leave out spin–orbit coupling."], "caution": "The crystal's structure or ground state is in some doubt; see the notes after the results.", "structure": {"cell": {"a": 6.707}, "sites": [["Zr", "4a", 0, 0, 0], ["Ni", "16e", 0.6233, 0.6233, 0.6233], ["Ir", "4c", 0.25, 0.25, 0.25]], "relaxed_in": "r²SCAN", "starting_structure": "a calculated one, made by putting other elements into a structure from the Materials Project or the Crystallography Open Database and relaxing it with the learned potential PET-OMat"}, "values": {"sites": {"Ir": {"isomer_shift_mm_per_s": 0.4, "quadrupole_splitting_mm_per_s": 0, "contact_hyperfine_field_T": null}}}, "ground_state": {"method": "r²SCAN", "program": "dft", "energy_above_hull_meV_per_atom": 0, "magnetic_order": "ferromagnetic"}, "notes_on_the_results": {"notes": ["At Ir the calculation gives a contact hyperfine field of +10.5 T, counted as positive along the crystal's net spin moment.", "By Löwdin's projections, Ir's d orbitals hold 8.09 electrons. These counts move charge from anions to cations, so they compare only between sites with like neighbours, and to about 0.03 electron.", "The remaining notes are on the crystal's structure and ground state.", "DFT often gives a metal weak moments that the real one lacks, so this one's may not be real."]}, "run_times": {"this_property": ["r²SCAN single point with electric field gradients, 2 runs (6 atoms, spin-polarised, 800 eV cutoff): 2.0 min (14×14×14 k-mesh) and 3.1 min (17×17×17 k-mesh) on 4 vCPUs (AMD EPYC).", "r²SCAN single point (6 atoms, 12×12×12 k-mesh, spin-polarised): 59 s on 4 vCPUs (AMD EPYC).", "Together these used 24 vCPU-minutes."]}}